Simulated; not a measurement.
{"material": "amorphous B₁O₁.₀₉N₀.₂₇ on monolayer MoSe₂", "family": "amorphous insulators on monolayer channels", "design": {"channel": "MoSe2", "host": "B", "guest": null, "share": 0.4, "nitrogen": 0.2}, "what": "one periodic stack of amorphous B₁O₁.₀₉N₀.₂₇ and monolayer MoSe₂, with two interfaces", "formula": "Mo12B67H8N19O76Se24", "method": "A stack is periodic, with one perfect trigonal prismatic sheet of 12 formula units between the two faces of a film of the insulator. The film was melted and quenched alone by the learned potential PET-MAD, with every mass set to 25 u, and four hydrogens on each face, which extra anions balance (two H₂O in an oxide). Restraints kept it within 21 Å, the anions apart, and each hydrogen on an anion near its face. That potential, with D3's dispersion, laid the sheet on the film and set the stack's height. Then r²SCAN+rVV10 relaxed its atoms for up to about eight steps at Γ, and r²SCAN at one other k-point lined up the sheet and the film's middle by the potentials at their atoms. The insulator's edges are medians over 6 cells of the glass alone, which PET-MAD quenched and r²SCAN relaxed. They are from PBE0 with 1/ε∞ of exact exchange, in one snapshot of PET-MAD's zero-point and 300 K vibrations. The sheet is cut from the 2H crystal, as r²SCAN+rVV10 relaxes that. Its edges are the free sheet's in HSE06, each moved as spin–orbit coupling moves r²SCAN's. The code is our DFT code, but for the crystal, the spin–orbit shifts and the glass's ε∞, which are VASP's.", "check_against_measurements": {"summary": "This method failed its check, against 20 barriers for holes by photoemission on MoS₂ and WS₂ of one or more layers. A change of insulator was 1.31 eV off (root mean square), where 0.5 was allowed and predicting no change gives 1.28. The values were 1.0 eV off, and the worst, one each of TiO₂ and ZnO, 2.5 eV. Three changes of channel on silica were 0.95 eV off, against 0.57. Six conduction edges by internal photoemission were from 0.4 eV too low to 1.4 eV too high. These figures are from before hydrogen was tethered to the anions in the melt. The channel's gap, which the barrier for electrons subtracts, is unchecked, as are the density, the permittivity and the bonds.", "properties": {}}, "caveats": ["The barriers rest on the dipoles of the film's faces, which the potential and the assumed amount of hydrogen set, and the standard errors leave that out. The potential feels no long-range field, and nothing keeps a film unpolarised. So a stack's barriers are for the film's middle, between faces whose own can differ by 2 eV. An insulator that is grown on a sheet may meet it quite differently, and its screening of the sheet's gap isn't included.", "A stack has a gap if r²SCAN gives it over 0.3 eV at its one k-point. The others are averaged in, and the mean is unsound if they are the majority.", "By our own rule, a cell is partly crystallised if its cations' strongest Bragg peak is over half a perfect crystal's. Glassy ones have 0.15 to 0.4 of it, and some lie between.", "The hybrid's gaps of these glasses can miss those of real films by about 2 eV either way. Silica's is 9.9 eV against a measured 8.9 (Afanas'ev and Stesmans, 2000).", "The quick quench leaves defects in some films, such as molecules of water, or silicon with under four anions."], "this_stack": {"electron_barrier_ev": 2.985, "hole_barrier_ev": 3.582, "r2scan_gap_at_one_k_point_ev": 1.993}, "mean_of_all_stacks": {"electron_barrier_ev": 2.953, "hole_barrier_ev": 3.617, "percent_with_a_gap": 81.25}, "partly_crystallised": false, "strongest_bragg_peak_of_the_cations": 0.14, "closest_pair_across_without_hydrogen": {"atoms": "Se–O", "angstrom": 3.2}, "hydrogens_on_no_anion": 0, "oxygens_with_two_or_more_hydrogens": 1, "quench_ps": 15.0, "structure_from_learned_potential": {"lattice_angstrom": [[11.46, 0.0, 0.0], [-5.73, 9.924, 0.0], [0.0, 0.0, 29.11]], "sites_fractional": [["Mo", 0.1717, 0.6697, 0.053], ["Se", 0.8376, 0.3363, 0.9963], ["Se", 0.838, 0.3367, 0.1098], ["Mo", 0.3383, 0.0037, 0.0532], ["Se", 0.0047, 0.6699, 0.9962], ["Se", 0.0052, 0.6699, 0.1096], ["Mo", 0.1714, 0.1701, 0.0534], ["Se", 0.8375, 0.8361, 0.9966], ["Se", 0.8387, 0.837, 0.11], ["Mo", 0.3373, 0.5025, 0.0536], ["Se", 0.0044, 0.1699, 0.9966], ["Se", 0.0045, 0.1706, 0.1102], ["Mo", 0.5051, 0.8364, 0.0536], ["Se", 0.1716, 0.5029, 0.9963], ["Se", 0.1708, 0.5035, 0.11], ["Mo", 0.5047, 0.3365, 0.0537], ["Se", 0.1716, 0.0036, 0.9965], ["Se", 0.1715, 0.0033, 0.1099], ["Mo", 0.6713, 0.6692, 0.0538], ["Se", 0.3384, 0.3367, 0.9966], ["Se", 0.3375, 0.3364, 0.1105], ["Mo", 0.838, 0.0034, 0.0535], ["Se", 0.5046, 0.6691, 0.9973], ["Se", 0.504, 0.6692, 0.1104], ["Mo", 0.6716, 0.1701, 0.0534], ["Se", 0.3391, 0.8371, 0.9963], ["Se", 0.3381, 0.8366, 0.1097], ["Mo", 0.838, 0.5028, 0.0532], ["Se", 0.5052, 0.1704, 0.9968], ["Se", 0.5048, 0.1698, 0.1103], ["Mo", 0.0052, 0.8369, 0.0532], ["Se", 0.671, 0.5028, 0.9966], ["Se", 0.6718, 0.5028, 0.1106], ["Mo", 0.0046, 0.337, 0.0532], ["Se", 0.6712, 0.0027, 0.9967], ["Se", 0.6716, 0.0039, 0.1104], ["B", 0.2467, 0.7977, 0.7822], ["B", 0.2441, 0.8893, 0.2195], ["O", 0.5393, 0.237, 0.4992], ["B", 0.4463, 0.5804, 0.5795], ["B", 0.2114, 0.6714, 0.5246], ["O", 0.5269, 0.4804, 0.8865], ["N", 0.3652, 0.4994, 0.5429], ["B", 0.4341, 0.7296, 0.8763], ["B", 0.9934, 0.5753, 0.3808], ["B", 0.8034, 0.3735, 0.4126], ["O", 0.319, 0.7825, 0.3519], ["N", 0.6304, 0.1037, 0.6714], ["B", 0.5547, 0.5772, 0.6535], ["O", 0.8711, 0.7867, 0.3402], ["N", 0.1392, 0.1545, 0.7702], ["O", 0.0258, 0.6287, 0.4242], ["O", 0.7571, 0.8967, 0.3101], ["O", 0.5264, 0.4524, 0.2686], ["B", 0.3231, 0.284, 0.3708], ["B", 0.0233, 0.0326, 0.787], ["O", 0.0656, 0.1258, 0.4727], ["O", 0.6669, 0.8342, 0.2074], ["O", 0.8933, 0.7991, 0.2299], ["O", 0.6629, 0.9088, 0.8189], ["B", 0.0068, 0.7888, 0.2287], ["O", 0.031, 0.9113, 0.459], ["B", 0.5625, 0.5859, 0.2749], ["O", 0.3778, 0.2093, 0.3694], ["O", 0.4631, 0.5599, 0.8206], ["B", 0.3806, 0.4288, 0.8073], ["O", 0.3141, 0.6755, 0.6703], ["N", 0.1583, 0.8309, 0.76], ["B", 0.7873, 0.4441, 0.3318], ["O", 0.3466, 0.0212, 0.9005], ["O", 0.8713, 0.135, 0.3063], ["B", 0.4616, 0.8989, 0.7355], ["B", 0.6097, 0.9674, 0.6665], ["B", 0.9074, 0.1799, 0.6984], ["O", 0.2217, 0.7536, 0.8268], ["O", 0.455, 0.7026, 0.5881], ["O", 0.1323, 0.9032, 0.2276], ["B", 0.2111, 0.6342, 0.8398], ["O", 0.6709, 0.3722, 0.2445], ["O", 0.5221, 0.6854, 0.8884], ["O", 0.4915, 0.839, 0.2492], ["O", 0.5053, 0.6414, 0.2493], ["O", 0.9374, 0.9449, 0.5258], ["O", 0.1517, 0.168, 0.8863], ["B", 0.2235, 0.6464, 0.3501], ["N", 0.2279, 0.8456, 0.6787], ["B", 0.8857, 0.9936, 0.5581], ["B", 0.4365, 0.7978, 0.5652], ["O", 0.808, 0.5246, 0.717], ["B", 0.9164, 0.1676, 0.7761], ["B", 0.1811, 0.4231, 0.3703], ["O", 0.3586, 0.8033, 0.7612], ["N", 0.9091, 0.6755, 0.7813], ["B", 0.3347, 0.0846, 0.3924], ["O", 0.7408, 0.2325, 0.4943], ["O", 0.8599, 0.4465, 0.294], ["B", 0.4547, 0.2752, 0.5165], ["B", 0.8657, 0.021, 0.3211], ["O", 0.6913, 0.2732, 0.7332], ["O", 0.1025, 0.5305, 0.2264], ["B", 0.7614, 0.7805, 0.318], ["N", 0.9753, 0.1724, 0.6657], ["B", 0.4638, 0.2425, 0.6017], ["B", 0.001, 0.4076, 0.2412], ["O", 0.4102, 0.2525, 0.5609], ["N", 0.8529, 0.4723, 0.3754], ["O", 0.139, 0.6941, 0.4931], ["N", 0.917, 0.4358, 0.7661], ["O", 0.2613, 0.5526, 0.3508], ["O", 0.2503, 0.0582, 0.4288], ["O", 0.6925, 0.6297, 0.7471], ["B", 0.2759, 0.2258, 0.6536], ["B", 0.9792, 0.2664, 0.3111], ["O", 0.4026, 0.3305, 0.825], ["O", 0.2722, 0.4017, 0.7812], ["B", 0.0377, 0.1517, 0.6269], ["B", 0.0111, 0.9959, 0.4872], ["O", 0.5141, 0.5406, 0.6092], ["O", 0.3746, 0.0012, 0.3755], ["O", 0.1812, 0.0164, 0.7117], ["O", 0.6852, 0.3395, 0.4352], ["B", 0.7917, 0.6988, 0.779], ["N", 0.8837, 0.3134, 0.4263], ["B", 0.4911, 0.0768, 0.79], ["B", 0.508, 0.5761, 0.8651], ["B", 0.0059, 0.3423, 0.4008], ["B", 0.6156, 0.4105, 0.2797], ["B", 0.4289, 0.1265, 0.8727], ["B", 0.0229, 0.4218, 0.7925], ["B", 0.6133, 0.1747, 0.636], ["O", 0.5403, 0.9266, 0.5686], ["O", 0.2613, 0.2457, 0.6998], ["O", 0.3688, 0.9985, 0.2148], ["O", 0.9931, 0.6629, 0.2286], ["O", 0.1128, 0.5178, 0.8209], ["O", 0.4856, 0.8645, 0.8707], ["B", 0.0627, 0.2339, 0.4921], ["B", 0.777, 0.91, 0.804], ["O", 0.0766, 0.9131, 0.3794], ["B", 0.1986, 0.138, 0.7283], ["B", 0.0326, 0.8076, 0.7817], ["O", 0.6557, 0.4121, 0.3245], ["B", 0.4686, 0.354, 0.8665], ["O", 0.6426, 0.5406, 0.6715], ["O", 0.7762, 0.7899, 0.8046], ["B", 0.6195, 0.9439, 0.8577], ["O", 0.2286, 0.7636, 0.2153], ["B", 0.8199, 0.3069, 0.7449], ["N", 0.8431, 0.1893, 0.7383], ["O", 0.6991, 0.0543, 0.8834], ["O", 0.1729, 0.1923, 0.6234], ["O", 0.9417, 0.229, 0.4959], ["O", 0.2725, 0.3567, 0.3693], ["B", 0.2264, 0.4673, 0.5329], ["N", 0.8973, 0.0354, 0.7904], ["O", 0.3976, 0.3349, 0.4908], ["B", 0.6549, 0.2707, 0.4763], ["B", 0.7973, 0.3916, 0.2528], ["N", 0.0297, 0.2941, 0.7913], ["O", 0.7489, 0.9399, 0.5564], ["N", 0.4685, 0.1081, 0.8288], ["B", 0.2663, 0.7589, 0.674], ["B", 0.8572, 0.2577, 0.4722], ["B", 0.9719, 0.9077, 0.3553], ["B", 0.1066, 0.6502, 0.2232], ["O", 0.0894, 0.613, 0.3476], ["B", 0.5564, 0.7743, 0.2359], ["B", 0.7131, 0.5644, 0.7113], ["O", 0.2996, 0.634, 0.8713], ["N", 0.0365, 0.3234, 0.3542], ["B", 0.1901, 0.9019, 0.7154], ["O", 0.3964, 0.2413, 0.6412], ["B", 0.6586, 0.9402, 0.5859], ["O", 0.5083, 0.6468, 0.6793], ["O", 0.963, 0.0885, 0.5888], ["B", 0.4506, 0.7229, 0.6817], ["N", 0.518, 0.0407, 0.7475], ["B", 0.8853, 0.5492, 0.7562], ["B", 0.1412, 0.7117, 0.447], ["B", 0.151, 0.2849, 0.7819], ["O", 0.6629, 0.6568, 0.3062], ["O", 0.3257, 0.7771, 0.5419], ["B", 0.118, 0.9611, 0.4232], ["O", 0.2537, 0.8156, 0.4266], ["B", 0.3238, 0.378, 0.5146], ["N", 0.1822, 0.339, 0.5112], ["O", 0.6758, 0.9427, 0.6325], ["O", 0.8705, 0.3601, 0.224], ["O", 0.0329, 0.3375, 0.2709], ["O", 0.1643, 0.5398, 0.538], ["B", 0.6143, 0.1424, 0.7174], ["N", 0.5828, 0.234, 0.6054], ["N", 0.5216, 0.8638, 0.6983], ["O", 0.4701, 0.2534, 0.8901], ["O", 0.9726, 0.0252, 0.3453], ["B", 0.3133, 0.863, 0.3846], ["O", 0.1351, 0.4218, 0.4179], ["O", 0.0283, 0.9188, 0.7958], ["H", 0.3699, 0.0828, 0.2171], ["H", 0.9129, 0.8911, 0.2279], ["H", 0.5237, 0.9263, 0.2356], ["H", 0.7015, 0.7748, 0.2008], ["H", 0.3311, 0.9372, 0.8875], ["H", 0.7915, 0.1025, 0.8734], ["H", 0.1836, 0.1057, 0.8918], ["H", 0.1448, 0.1978, 0.9166]]}, "structure_after_r2scan": {"lattice_angstrom": [[11.46, 0.0, 0.0], [-5.73, 9.924, 0.0], [0.0, 0.0, 29.11]], "sites_fractional": [["Mo", 0.1759, 0.5927, 0.0497], ["Se", 0.8416, 0.2596, 0.9929], ["Se", 0.8414, 0.2594, 0.1068], ["Mo", 0.342, 0.9257, 0.0492], ["Se", 0.0093, 0.5929, 0.9924], ["Se", 0.009, 0.5938, 0.1062], ["Mo", 0.1752, 0.0917, 0.0492], ["Se", 0.8396, 0.7587, 0.9923], ["Se", 0.8413, 0.7593, 0.1065], ["Mo", 0.3415, 0.4251, 0.0503], ["Se", 0.0077, 0.0929, 0.9928], ["Se", 0.009, 0.0925, 0.1065], ["Mo", 0.5077, 0.7589, 0.0503], ["Se", 0.1757, 0.426, 0.9928], ["Se", 0.175, 0.4262, 0.1071], ["Mo", 0.5084, 0.259, 0.0497], ["Se", 0.1746, 0.9249, 0.9919], ["Se", 0.1746, 0.9249, 0.1057], ["Mo", 0.6748, 0.5914, 0.0499], ["Se", 0.3419, 0.2595, 0.9926], ["Se", 0.3407, 0.2573, 0.1069], ["Mo", 0.8407, 0.9258, 0.0497], ["Se", 0.5077, 0.5918, 0.9938], ["Se", 0.5085, 0.5923, 0.1073], ["Mo", 0.6754, 0.0917, 0.0498], ["Se", 0.3422, 0.7588, 0.9924], ["Se", 0.3415, 0.7601, 0.1071], ["Mo", 0.842, 0.4265, 0.0497], ["Se", 0.5098, 0.0928, 0.9925], ["Se", 0.5081, 0.0916, 0.1066], ["Mo", 0.0071, 0.7593, 0.0491], ["Se", 0.675, 0.4255, 0.9927], ["Se", 0.6748, 0.425, 0.1071], ["Mo", 0.0083, 0.2599, 0.0499], ["Se", 0.6738, 0.9242, 0.9928], ["Se", 0.6749, 0.9253, 0.1072], ["B", 0.2828, 0.8429, 0.7819], ["B", 0.1832, 0.8477, 0.2144], ["O", 0.5488, 0.231, 0.5159], ["B", 0.4822, 0.6174, 0.576], ["B", 0.2466, 0.7047, 0.5167], ["O", 0.5646, 0.5229, 0.8888], ["N", 0.3996, 0.5264, 0.5413], ["B", 0.4655, 0.7714, 0.8816], ["B", 0.9611, 0.5627, 0.3851], ["B", 0.7814, 0.3589, 0.4203], ["O", 0.2707, 0.7674, 0.3414], ["N", 0.6714, 0.1536, 0.6716], ["B", 0.5904, 0.6277, 0.652], ["O", 0.8294, 0.7527, 0.3356], ["N", 0.1701, 0.2025, 0.7774], ["O", 0.0136, 0.613, 0.4281], ["O", 0.7103, 0.8588, 0.3071], ["O", 0.4404, 0.4021, 0.2981], ["B", 0.2843, 0.2813, 0.3398], ["B", 0.0561, 0.0799, 0.7941], ["O", 0.0749, 0.1606, 0.4672], ["O", 0.5804, 0.7588, 0.2108], ["O", 0.8404, 0.7818, 0.2282], ["O", 0.6946, 0.9522, 0.8261], ["B", 0.9487, 0.7625, 0.2253], ["O", 0.045, 0.9442, 0.4647], ["B", 0.4927, 0.5379, 0.286], ["O", 0.3215, 0.1908, 0.3395], ["O", 0.4978, 0.6051, 0.8244], ["B", 0.4098, 0.4744, 0.8119], ["O", 0.3447, 0.7303, 0.6659], ["N", 0.1912, 0.8766, 0.762], ["B", 0.7424, 0.4274, 0.3431], ["O", 0.3464, 0.0648, 0.8916], ["O", 0.815, 0.097, 0.3082], ["B", 0.4969, 0.944, 0.7339], ["B", 0.6421, 0.0156, 0.663], ["B", 0.9319, 0.218, 0.7077], ["O", 0.2668, 0.8037, 0.8272], ["O", 0.4874, 0.7397, 0.5806], ["O", 0.0778, 0.8714, 0.2232], ["B", 0.2467, 0.682, 0.8423], ["O", 0.594, 0.3476, 0.262], ["O", 0.551, 0.7239, 0.8937], ["O", 0.4043, 0.7711, 0.2487], ["O", 0.4242, 0.5805, 0.2608], ["O", 0.0136, 0.0283, 0.5355], ["O", 0.146, 0.1732, 0.8794], ["B", 0.1721, 0.6332, 0.3425], ["N", 0.264, 0.9036, 0.6804], ["B", 0.9362, 0.0567, 0.564], ["B", 0.4745, 0.8337, 0.555], ["O", 0.8369, 0.5724, 0.7208], ["B", 0.9451, 0.2124, 0.7836], ["B", 0.134, 0.4048, 0.3586], ["O", 0.3918, 0.8473, 0.7587], ["N", 0.9429, 0.723, 0.7848], ["B", 0.2768, 0.0766, 0.3682], ["O", 0.7586, 0.245, 0.5048], ["O", 0.8023, 0.4337, 0.3017], ["B", 0.469, 0.2825, 0.5269], ["B", 0.8136, 0.9836, 0.3212], ["O", 0.7242, 0.3206, 0.7332], ["O", 0.0191, 0.4864, 0.2207], ["B", 0.7202, 0.7447, 0.3126], ["N", 0.011, 0.2134, 0.6784], ["B", 0.493, 0.2931, 0.6109], ["B", 0.9174, 0.3714, 0.2403], ["O", 0.4237, 0.2752, 0.5708], ["N", 0.821, 0.4592, 0.384], ["O", 0.1654, 0.724, 0.4877], ["N", 0.9445, 0.4807, 0.7706], ["O", 0.2043, 0.5362, 0.3397], ["O", 0.2066, 0.0699, 0.4064], ["O", 0.7357, 0.6951, 0.7473], ["B", 0.3082, 0.2783, 0.6621], ["B", 0.9148, 0.2327, 0.3095], ["O", 0.4285, 0.3733, 0.8292], ["O", 0.2999, 0.4502, 0.7873], ["B", 0.0686, 0.195, 0.6378], ["B", 0.044, 0.045, 0.4899], ["O", 0.5558, 0.589, 0.6073], ["O", 0.3108, 0.9858, 0.3543], ["O", 0.2128, 0.0679, 0.7171], ["O", 0.6692, 0.3234, 0.4465], ["B", 0.8289, 0.7518, 0.7821], ["N", 0.8667, 0.3015, 0.4296], ["B", 0.5348, 0.1189, 0.7911], ["B", 0.5421, 0.6188, 0.8692], ["B", 0.9759, 0.3236, 0.3982], ["B", 0.5461, 0.3748, 0.3015], ["B", 0.4568, 0.1672, 0.8705], ["B", 0.0509, 0.468, 0.7976], ["B", 0.654, 0.2322, 0.639], ["O", 0.5804, 0.9616, 0.5563], ["O", 0.2924, 0.2978, 0.7079], ["O", 0.3131, 0.9493, 0.2117], ["O", 0.9257, 0.633, 0.2251], ["O", 0.1405, 0.5679, 0.825], ["O", 0.5184, 0.9068, 0.878], ["B", 0.091, 0.2752, 0.4887], ["B", 0.8095, 0.9555, 0.8106], ["O", 0.0051, 0.8691, 0.3879], ["B", 0.2289, 0.1879, 0.7355], ["B", 0.0675, 0.8547, 0.7851], ["O", 0.6055, 0.3832, 0.3432], ["B", 0.5031, 0.3968, 0.8689], ["O", 0.6815, 0.599, 0.6724], ["O", 0.8104, 0.8361, 0.8104], ["B", 0.6515, 0.9875, 0.8649], ["O", 0.1578, 0.7186, 0.2087], ["B", 0.8483, 0.3522, 0.7494], ["N", 0.8667, 0.2305, 0.7467], ["O", 0.7308, 0.097, 0.8911], ["O", 0.203, 0.2355, 0.6318], ["O", 0.9774, 0.2804, 0.4994], ["O", 0.2267, 0.3469, 0.3455], ["B", 0.2655, 0.5021, 0.5282], ["N", 0.9287, 0.0813, 0.7972], ["O", 0.4223, 0.3419, 0.4967], ["B", 0.6574, 0.2649, 0.4888], ["B", 0.7247, 0.3717, 0.2635], ["N", 0.0576, 0.3402, 0.7977], ["O", 0.801, 0.9993, 0.5536], ["N", 0.5145, 0.1462, 0.8309], ["B", 0.2991, 0.8151, 0.673], ["B", 0.8689, 0.2729, 0.478], ["B", 0.9176, 0.8706, 0.357], ["B", 0.0324, 0.6105, 0.2174], ["O", 0.0408, 0.6068, 0.3471], ["B", 0.4722, 0.7061, 0.2399], ["B", 0.7501, 0.6215, 0.7129], ["O", 0.3312, 0.6774, 0.8744], ["N", 0.9831, 0.3022, 0.3498], ["B", 0.224, 0.9539, 0.7185], ["O", 0.4338, 0.3056, 0.6504], ["B", 0.6963, 0.9873, 0.5791], ["O", 0.5325, 0.6911, 0.6753], ["O", 0.9828, 0.1341, 0.6017], ["B", 0.48, 0.772, 0.6777], ["N", 0.5572, 0.0846, 0.7475], ["B", 0.9147, 0.5958, 0.76], ["B", 0.1329, 0.7178, 0.4427], ["B", 0.1792, 0.3317, 0.7889], ["O", 0.6247, 0.6193, 0.2996], ["O", 0.3661, 0.8131, 0.5296], ["B", 0.0859, 0.9622, 0.4201], ["O", 0.2189, 0.8241, 0.4148], ["B", 0.3545, 0.4008, 0.5148], ["N", 0.2177, 0.373, 0.5064], ["O", 0.6967, 0.9888, 0.6261], ["O", 0.7832, 0.334, 0.231], ["O", 0.9509, 0.2967, 0.2672], ["O", 0.2044, 0.5763, 0.5319], ["B", 0.6536, 0.1886, 0.7181], ["N", 0.6197, 0.3001, 0.6137], ["N", 0.5543, 0.9117, 0.6949], ["O", 0.5084, 0.2945, 0.8895], ["O", 0.9169, 0.9881, 0.3476], ["B", 0.2634, 0.8554, 0.3705], ["O", 0.1118, 0.4002, 0.409], ["O", 0.0621, 0.965, 0.7997], ["H", 0.3242, 0.0381, 0.2131], ["H", 0.8645, 0.874, 0.2226], ["H", 0.4306, 0.8509, 0.2307], ["H", 0.6292, 0.7105, 0.2099], ["H", 0.3244, 0.9787, 0.8782], ["H", 0.8228, 0.1489, 0.881], ["H", 0.2057, 0.1388, 0.8868], ["H", 0.0907, 0.1549, 0.9064]]}, "definitions": "The barrier for holes is the channel's valence edge less the insulator's, and that for electrons is the insulator's conduction edge less the channel's. By our own rule, the glass's valence edge passes over one filled level for every 20 anions, which in oxides usually puts it 0.2 to 0.7 eV under the highest, and with nitrogen can put it further. Its conduction edge passes over up to as many empty levels that are spread over fewer than ten atoms.", "run_times": ["r²SCAN and HSE06 on the channel in our DFT code, 2 runs (3 to 12 atoms): 10 to 58 s each on 16 vCPUs (AMD EPYC).", "melt, quench and vibrations of the glass with PET-MAD, 6 runs (137 atoms): 1,628 to 3,449 s each on 4 vCPUs (AMD EPYC, Intel Xeon).", "r²SCAN relaxation of the glass in our DFT code, 6 runs (137 atoms): 357 to 791 s each on 16 vCPUs (AMD EPYC, Intel Xeon).", "levels of the glass in our DFT code, once with HSE06 and twice with dielectric-dependent PBE0, 6 runs (137 atoms): 206 to 301 s each on 16 vCPUs (AMD EPYC).", "melt and quench of the film with PET-MAD, 16 runs (170 atoms): 2,036 to 6,498 s each on 4 vCPUs (AMD EPYC, Intel Xeon).", "relaxation of the sheet on the film with PET-MAD and D3, 16 runs (206 atoms): 356 to 1,137 s each on 4 vCPUs (AMD EPYC, Intel Xeon).", "r²SCAN+rVV10 relaxation of the stack in our DFT code, 16 runs (206 atoms): 74 to 151 s each on 16 vCPUs (AMD EPYC, Intel Xeon)."]}